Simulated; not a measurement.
{"formula": "Ni4Pd5", "space_group": "I4/mmm", "property": "electric field gradients and quadrupole couplings", "method": {"name": "r²SCAN", "program": "our DFT code", "known_error": "These runs use our DFT code's usual PAW data, as the ground state did."}, "notes": ["The gradients are for atoms at rest. Vzz is the tensor's principal value of largest size. A coupling is the size of eQVzz/h, for the isotope's tabulated quadrupole moment Q (Stone, IAEA, INDC(NDS)-0833, 2021). A site's number counts its element's sites in the structure's order.", "The gradients are those of the magnetic state, whose order, uneven filling of the orbitals or slight distortion can give a site a gradient or an asymmetry that the structure's symmetry forbids. Where it makes a site's atoms differ, the largest is given. An NQR line leaves out the hyperfine field of that order, which would split it.", "The remaining notes are on the crystal's structure and ground state.", "r²SCAN can give a metal moments that are too large, or that the real one lacks, and can choose the wrong order."], "caution": "Some of these results are doubtful; see the notes after them.", "values": {"sites": {"Ni": {"Vzz_1e21_V_per_m2": 3.1, "asymmetry": 0.97, "isotope": "61Ni", "quadrupole_coupling_size_MHz": 12.1, "highest_NQR_line_MHz": 6.96}, "Pd1": {"Vzz_1e21_V_per_m2": -1.16, "asymmetry": 0.0, "isotope": "105Pd", "quadrupole_coupling_size_MHz": 18.6, "highest_NQR_line_MHz": 5.57}, "Pd2": {"Vzz_1e21_V_per_m2": 1.07, "asymmetry": 0.76, "isotope": "105Pd", "quadrupole_coupling_size_MHz": 17.0, "highest_NQR_line_MHz": 4.68}}}, "structure": {"cell": {"a": 7.889, "c": 3.839}, "sites": [["Ni", "8i", 0.3448, 0, 0], ["Pd", "2a", 0, 0, 0], ["Pd", "8h", 0.329, 0.329, 0]], "relaxed_in": "r²SCAN", "starting_structure": "a calculated one from the Alexandria database"}, "ground_state": {"method": "r²SCAN", "program": "our DFT code", "energy_above_hull_meV_per_atom": 38, "magnetic_order": "ferromagnetic"}, "notes_on_the_results": {"notes": ["The gradient at Pd1 and Pd2 is what is left of large parts that cancel. In our repeats of gradients over 0.3 × 10²¹ V/m² that passed our other checks, our DFT code's and VASP's sizes differed by over a quarter at 3 of 36 sites of Pd.", "The gradient at Ni is less sure than the known error says. In our repeats of gradients over 0.3 × 10²¹ V/m² that passed our other checks, our DFT code's and VASP's sizes differed by over a quarter at 17 of 48 sites of Ni, against 4% of the sites of most other elements.", "At Pd1 and Pd2, a coarser mesh of k-points may change the gradient by up to a quarter, or by 0.04 × 10²¹ V/m² where it is small.", "Where the asymmetry is near 1, Vzz's sign and axis say little.", "The remaining notes are on the crystal's structure and ground state.", "Another structure of this formula, one from Alexandria in space group Immm, lies 8 meV per atom below the crystal."]}, "run_times": {"this_property": ["Our DFT code, r²SCAN single point with electric field gradients (9 atoms, 3,993 k-points, spin-polarised): 3.4 min on 16 vCPUs (Intel Xeon).", "Our DFT code, r²SCAN single point with electric field gradients on a coarser k-mesh as a check (9 atoms, 1,536 k-points, spin-polarised): 4.1 min on 4 vCPUs (Intel Xeon).", "Together these used 71 vCPU-minutes."]}}